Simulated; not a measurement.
{"formula": "RbH3Cl4", "space_group": "R-3c", "property": "spin–orbit splittings at the band edges", "method": {"name": "r²SCAN with spin–orbit coupling", "program": "dft", "known_error": "In our tests on 11 semiconductors with no atom heavier than tellurium, r²SCAN's split-off energies were typically 5% under the measured ones (in Carrier and Wei, arXiv:cond-mat/0403409), while its gaps are usually too narrow, and its spin splittings have had only one test against measurement (Sakano et al., arXiv:1205.3005)."}, "notes": ["The bands, and so the gap, were made self-consistent with spin–orbit coupling, with no atom moved.", "The crystal has an inversion, which with time reversal keeps every level twofold, so no band's spins are split.", "Coordinates of k are in the reciprocal axes of the conventional cell.", "The remaining notes are on the crystal's structure and ground state.", "The gap of a halide in r²SCAN is typically 25 to 35% too narrow, by our tests."], "values": {"r²SCAN_gap_without_the_coupling_eV": 6.35, "r²SCAN_gap_with_the_coupling_eV": 6.33, "valence_top_at": "near k = (0, 0, 0.75)", "conduction_bottom_at": "Γ", "valence_spin_splitting_meV": 0, "valence_spin_splitting_coefficient_α_eV_Å": 0, "conduction_spin_splitting_meV": 0, "conduction_spin_splitting_coefficient_α_eV_Å": 0}, "structure": {"cell": {"a": 9.808, "c": 13.341}, "sites": [["Rb", "6b", 0, 0, 0], ["H", "18e", 0.2011, 0, 0.25], ["Cl", "6a", 0, 0, 0.25], ["Cl", "18e", 0.3378, 0, 0.25]], "relaxed_in": "r²SCAN", "starting_structure": "a calculated one, made by putting other elements into a structure from the Materials Project or the Crystallography Open Database and relaxing it with the learned potential PET-OMat"}, "ground_state": {"method": "r²SCAN", "program": "dft", "energy_above_hull_meV_per_atom": 0, "magnetic_order": "none"}, "notes_on_the_results": {"notes": ["Without the coupling, neither edge is a threefold level that lies clear of the other bands, so no split-off energy is given."]}, "run_times": {"this_property": ["r²SCAN+SOC single point with band energies (16 atoms, 32 k-points, with a search for the band edges over many further k-points): 7 s on 16 vCPUs (AMD EPYC)."]}}